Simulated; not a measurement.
{"formula": "Cs3Y(BO3)2", "space_group": "P-3m1", "property": "relaxed structure and formation energy", "method": {"name": "r²SCAN", "program": "dft", "known_error": "On oxides and halides in our tests, it missed measured formation enthalpies by 0.07 eV per atom and volumes by 1% on average. Its competing phases and elements may have used any of our builds. Put on one zero, their energies agreed within 0.13 meV per atom in nine of ten, but about one magnetic run in fifty ended in another state."}, "notes": ["A learned potential took the relaxation's first steps, and DFT finished it. No distortion of lower symmetry was looked for, except any that an order of spins or orbitals brings, so the crystal may be unstable against one.", "The hull is built from a list of measured and predicted phases of these elements, in the same method. Most of those were relaxed by a learned potential and then loosely by DFT, which in a few left the potential's cell as it was.", "In our tests the cohesive energies of 22 transition metals missed by 0.4 eV per atom on average, and a compound carries its elements' errors in proportion.", "A label such as Cs1 counts that element's sites, in the structure's order.", "The formation energy is relative to bcc Cs, hcp Y (ferromagnetic in r²SCAN, unlike the real metal; the moments lower that metal by about 40 meV per Y atom), α-rhombohedral B and O₂ molecules.", "Our list of phases has no other structure of this formula, so none was compared.", "The gap in r²SCAN is typically 20 to 30% too narrow, by our tests."], "values": {"formation_energy_eV_per_atom": -2.615, "energy_above_hull_meV_per_atom": 9, "cohesive_energy_eV_per_atom": 5.58, "band_gap_eV": 3.34, "gap_is_direct": true, "least_direct_gap_eV": 3.34, "density_g_per_cm3": 4.75, "volume_Å3_per_atom": 17.63, "magnetic_order": "none", "dimensions_of_bonding": 3, "is_polar": false, "nearest_neighbours_Å": {"B–O": 1.39, "Y–O": 2.3, "Cs–O": 2.95}, "neighbours": {"Cs1": "6 O at 3.11 Å", "Cs2": "9 O (6 at 2.95 and 3 at 3.61 Å)", "Y": "6 O at 2.30 Å [YO₆ octahedron]", "B": "3 O at 1.39 Å", "O": "1 B at 1.39 Å, 1 Y at 2.30 Å and 4 Cs (2 at 2.95, 1 at 3.11 and 1 at 3.61 Å)"}, "shortest_distances_of_other_pairs_Å": {"Cs–B": 3.32, "Cs–Cs": 3.72, "Cs–Y": 3.77}, "lowest_mixture_of_other_formulas": [{"formula": "Cs3Y2(BO3)3", "space_group": "Pna2_1", "share_of_atoms": 0.708, "formation_energy_eV_per_atom": -2.86, "structure_is_by_analogy": true}, {"formula": "Cs3BO3", "space_group": "Cmcm", "share_of_atoms": 0.292, "formation_energy_eV_per_atom": -2.049, "structure_is_from": "our own calculations"}], "energy_above_that_mixture_meV_per_atom": 9}, "structure": {"cell": {"a": 5.694, "c": 7.536}, "sites": [["Cs", "1a", 0, 0, 0], ["Cs", "2d", "1/3", "2/3", 0.2302], ["Y", "1b", 0, 0, 0.5], ["B", "2d", "1/3", "2/3", 0.6709], ["O", "6i", 0.1922, 0.8078, 0.6723]], "relaxed_in": "r²SCAN", "before_relaxation": {"source": "a guess, made by putting other elements into another crystal's structure, and relaxing or resizing it with learned potentials", "space_group": "P-3m1", "cell": {"a": 5.695, "c": 7.551}, "sites": [["Cs", "1a", 0, 0, 0], ["Cs", "2d", "1/3", "2/3", 0.2295], ["Y", "1b", 0, 0, 0.5], ["B", "2d", "1/3", "2/3", 0.6709], ["O", "6i", 0.1922, 0.8078, 0.6723]]}}, "notes_on_the_results": {"notes": ["Through its 6 O, Y shares corners with 6 B. Through its 3 O, B shares corners with 3 Y. That count leaves out Cs.", "The relaxed crystal is itself among the listed phases, one built by analogy with a form of Rb₃YB₂O₆.", "No moments survive from a start with parallel spins.", "The band gap is direct, at Γ."]}, "run_times": {"relaxation_and_ground_state": ["The learned potential PET-MAD, first guess at the structure, which DFT may not use (12 atoms): 9 s on 4 vCPUs (AMD EPYC).", "r²SCAN single point, 2 runs (12 atoms): 9 s (48 k-points, spin-polarised) and 18 s (240 k-points) on 4 vCPUs (Intel Xeon).", "r²SCAN relaxation (12 atoms, 48 k-points, 4 steps): 17 s on 4 vCPUs (Intel Xeon).", "r²SCAN single point with band energies, 2 runs (12 atoms, 48 k-points): 7 s (bands at 7 k-points) and 14 s (bands at 38 k-points) on 4 vCPUs (Intel Xeon).", "Together these used 4.9 vCPU-minutes."]}}